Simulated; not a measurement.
{"formula": "Sr2Ge2Se5", "space_group": "P2_1/c", "property": "point defect", "of": {"defect": "N on Se's site", "site": ["Se", "4e", 0.0996, 0.0887, 0.9406]}, "method": {"name": "HSE06 supercell at one k-point, with the atoms held where r²SCAN+rVV10 left them after a search in PBEsol, and corrected for its size", "program": "VASP 6.6.1, with our DFT code for the band gap and the permittivities, and pydefect 0.10.1 for the correction", "known_error": "Only two deep acceptors' levels were checked, which were 0.06 and 0.13 eV deeper than measured; it binds localised holes less deeply than our study in r²SCAN, by up to 2 eV in the widest gaps."}, "notes": ["Charges from +1 to −1 were calculated, in a supercell of 72 atoms whose images lie 12.1 Å apart. There, at one mean-value k-point, away from Γ, VASP relaxed twelve defect structures with PBEsol, and then, with r²SCAN+rVV10, the best at each charge that the defect held. A relaxation stops, often at its first step in the second functional, once it is predicted to gain under 4 meV more in the first or 8 meV in the second, and that gain is counted. One that runs out of steps may have up to 50 meV left. The size correction (after Kumagai and Oba) uses a static permittivity of 11.5 to 15.6 by axis. Of three sites it is on the one that is lowest at a charge of −1, by 0.83 and 0.93 eV in PBEsol. Its other charges were started only there, and on another site its levels may differ. Of the five sites that Se has, only three were calculated.", "Only the nearest neighbours are listed, so longer bonds may be left out.", "The remaining notes are on the crystal's structure and ground state.", "The gap in r²SCAN+rVV10 is typically 20 to 30% too narrow, by our tests."], "values": {"host_band_gap_eV": 2.15, "stable_charges": [1, -1], "further_charges_may_be_stable": true, "transition_levels": [{"charges": "+1/-1", "above_valence_band_eV": 0.44, "below_conduction_band_eV": 1.7}]}, "structure": {"cell": {"a": 8.451, "b": 12.29, "c": 12.094, "beta": 130.58}, "sites": [["Sr", "4e", 0.0142, 0.1625, 0.4685], ["Sr", "4e", 0.4597, 0.6971, 0.5211], ["Ge", "4e", 0.1589, 0.0507, 0.1638], ["Ge", "4e", 0.4861, 0.0195, 0.6879], ["Se", "4e", 0.0656, 0.2056, 0.2214], ["Se", "4e", 0.0996, 0.0887, 0.9406], ["Se", "4e", 0.253, 0.5575, 0.9575], ["Se", "4e", 0.3224, 0.5079, 0.286], ["Se", "4e", 0.4776, 0.7125, 0.7928]], "relaxed_in": "r²SCAN+rVV10", "starting_structure": "a calculated one from the Materials Project"}, "ground_state": {"method": "r²SCAN+rVV10", "program": "our DFT code", "energy_above_hull_meV_per_atom": 0, "magnetic_order": "none"}, "notes_on_the_results": {"notes": ["VASP then ran HSE06 on four of the defect's structures and on the perfect cell, with the atoms held. Those are the states that were stable in r²SCAN or might become so, and the hybrid hasn't tested any other charge. The valence-band top is the perfect cell's highest level, moved by r²SCAN's step from its k-point to the true top, and the gap of 2.1 eV is HSE06's by our DFT code.", "As the Fermi level rises through the gap, the defect's charge goes from +1 to −1. (+1/−1) lies 0.44 eV above the valence-band top and 1.70 eV below the conduction-band bottom. It takes more than one electron at once, but there the charge 0 lies 0.05 eV higher, so near that a negative U isn't shown.", "Counting from the valence-band top, the study from r²SCAN+rVV10's energies, in the same gap, has (+1/0) at 0.38 eV; (0/−1) at 0.46 eV. That study's energy at a charge of 0 isn't plain r²SCAN's, whose self-interaction tends to spread a carrier. The trapped hole's energy is taken from its orbital, as calculated in the same structure without that carrier.", "At a charge of −1, it has 2 Ge at 1.85 Å, where Se had 2 Ge at 2.39 to 2.45 Å, and lies 0.7 Å off the site. At a charge of +1, it has 2 Ge at 1.82 to 1.89 Å, where Se had 2 Ge at 2.39 to 2.45 Å, and one Ge atom has moved 1.3 Å off its site.", "With self-interaction taken out, the study in r²SCAN traps a hole 0.46 eV from the valence-band top, at a charge of 0. Methods can differ by half an eV or more on such a carrier, even on one structure."]}, "run_times": {"this_property": ["Our DFT code, r²SCAN single point (36 atoms, 12 k-points): 48 s on 4 vCPUs (AMD EPYC).", "Our DFT code, r²SCAN single point (36 atoms, 54 k-points): 38 s on 16 vCPUs (AMD EPYC).", "Our DFT code, r²SCAN single point with band energies, 3 runs (36 atoms, 12 k-points): from 33 s (bands at 29 k-points) to 57 s (bands at 54 k-points) on 16 vCPUs (AMD EPYC), summing to 2.0 min.", "Our DFT code, HSE06 single point with band energies (36 atoms, 8 k-points, bands at 2 k-points): 6.0 min on 32 vCPUs (AMD EPYC).", "Our DFT code, r²SCAN single point with band energies (36 atoms, 24 k-points, bands at 4 k-points): 19 s on 16 vCPUs (AMD EPYC).", "Our DFT code, r²SCAN DFPT Γ-point phonons, permittivity and Born charges with their ground state (36 atoms, 24 k-points, further k-points of its own for the field's response): 7.3 min on 16 vCPUs (AMD EPYC).", "pydefect, finite-size charge corrections, 26 runs: 2 to 3 s each on 4 vCPUs (AMD EPYC), summing to 66 s.", "Its runs, timed or not, include those on the perfect crystal, and the semilocal search for the defect's structures."]}}